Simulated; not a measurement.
{"formula": "Ca2VO3(AsO4)", "space_group": "Cm", "property": "band gap", "method": {"name": "HSE06, without phonons or spin–orbit coupling, but for the values that name the coupling", "program": "dft"}, "notes": ["HSE06's band edges were sought on its k-mesh, at points where the ground state's bands lie at or near their edges, and where its own levels pointed to a narrower gap. So a place that symmetry doesn't fix is usually taken from those bands, and is only rough.", "Coordinates of k are in the reciprocal axes of the conventional cell."], "values": {"band_gap_eV": 5.28, "gap_type": "indirect", "valence_top_at": "zone-boundary point k = (0, 0, 0.5)", "conduction_bottom_at": "near k = (0.25, 0, −0.12)", "least_direct_gap_eV": 5.38, "least_direct_gap_at": "Γ", "band_gap_with_spin_orbit_eV": 5.28}, "structure": {"cell": {"a": 7.16, "b": 9.282, "c": 4.926, "beta": 101.98}, "sites": [["Ca", "4b", 0, 0.1941, 0], ["V", "2a", 0.281, 0, 0.5876], ["As", "2a", 0.731, 0, 0.408], ["O", "2a", 0.1169, 0, 0.2874], ["O", "2a", 0.5083, 0, 0.4936], ["O", "2a", 0.8846, 0, 0.713], ["O", "4b", 0.2392, 0.3496, 0.2229], ["O", "4b", 0.2633, 0.1491, 0.777]], "relaxed_in": "r²SCAN", "starting_structure": "a calculated one from the Open Quantum Materials Database"}, "ground_state": {"method": "r²SCAN", "program": "dft", "energy_above_hull_meV_per_atom": 0, "band_gap_eV": 3.97, "magnetic_order": "none"}, "notes_on_the_results": {"notes": ["Spin–orbit coupling doesn't change the gap in r²SCAN on this structure, and so is taken not to change HSE06's."], "on_the_method": {"known_error": "In our tests on 35 oxides of early transition metals to which it gave over 4 eV, HSE06's gap was always wider than the measured one, mostly an edge of absorption, by 1.0 eV on average."}}, "run_times": {"this_property": ["HSE06 single point with band energies (11 atoms, 36 k-points, bands at 8 k-points): 23 s on 16 vCPUs (AMD EPYC).", "r²SCAN+SOC single point with band energies (11 atoms, 60 k-points, with a search for the band edges over many further k-points): 29 s on 16 vCPUs (AMD EPYC).", "Together these used 14 vCPU-minutes.", "Of these, the runs added for a study of the band edges with spin–orbit coupling (methods run: r²SCAN+SOC) used 7.7 vCPU-minutes.", "A calculation may also rest on runs that weren't added for it."]}}